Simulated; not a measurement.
{"formula": "CaLaPt4", "space_group": "F-43m", "property": "orbital make-up of the electronic states", "method": {"name": "r²SCAN, with Löwdin's projections of the states", "program": "our DFT code", "known_error": "In our tests on 61 crystals, our DFT code and VASP agreed within 0.05 eV on a centre and 1 point on a share nine times in ten, but another choice of orbitals often changes a share by 10 to 60% of itself, and typically moves a centre by 0.1 eV, or by 0.3 for an early metal's d and 0.7 for a metal's p."}, "notes": ["Our DFT code projects the states on free atoms' orbitals, made orthogonal by Löwdin's method, and our own script averages over energy, so counts and shares are approximate.", "A shell's centre is the mean energy of the middle 80% of its filled states, over all its element's atoms, and its marks are the means around their 10% and 90% points. Its count includes its share of the bonds, so a formally empty shell has one too.", "Energies are from the Fermi level, and states are counted down to −12 eV, or −17 for La 5d. A shell may have gaps between its marks, so its centre is a mean and needn't be a level. Weight in a distant band can pull a mark far out, and the centre too.", "Densities of states are of both spins, and are converged to about 5%, except beside narrow peaks and in dips. Those at the Fermi level are averaged over about 0.1 eV, so beside a steep edge they take in its tail.", "The rest of the states lies in shells that aren't named, such as most elements' outer s, or in no orbital, as between the atoms. Most metals' empty p shells aren't projected on, so their neighbours' counts and shares take in part of that weight.", "The empty d shell of Ca is projected on for the shares, and not for the counts.", "The d shells of Ca and La are wide enough to take in part of the neighbours' states, so their weight in the filled states and at the Fermi level can be too high.", "The f shell of La is empty in the free atom, so its count is mixed in from other states, and its weight in the filled states and at the Fermi level depends much on the projection.", "These states are calculated without spin–orbit coupling, which would split Pt 5d."], "values": {"filled_shells": {"La 5d": {"electrons_per_atom": 2.4, "centre_eV": -3.16, "lower_mark_eV": -5.7, "upper_mark_eV": -0.3}, "La 4f": {"electrons_per_atom": 0.2, "centre_eV": -2.52, "lower_mark_eV": -4.8, "upper_mark_eV": -0.4}, "Pt 5d": {"electrons_per_atom": 9.0, "centre_eV": -3.37, "lower_mark_eV": -5.3, "upper_mark_eV": -1.4}}, "states_at_the_fermi_level_per_eV_per_atom": 0.78, "mean_states_per_eV_per_atom_in_ranges_from_the_fermi_level": {"−1.5 to 0 eV": 0.58, "−0.3 to 0 eV": 0.82, "0 to 0.3 eV": 0.46, "0 to 1.5 eV": 0.44}, "shares_at_the_fermi_level_percent": {"Pt 5d": 49, "La 5d": 15, "Ca 3d": 5, "La 4f": 2, "the rest": 29}, "states_at_the_fermi_level_per_eV_per_atom_of_its_element": {"Ca 3d": 0.25, "La 5d": 0.7, "La 4f": 0.092, "Pt 5d": 0.57}}, "structure": {"cell": {"a": 7.742}, "sites": [["Ca", "4a", 0, 0, 0], ["La", "4c", 0.25, 0.25, 0.25], ["Pt", "16e", 0.6255, 0.6255, 0.6255]], "relaxed_in": "r²SCAN", "starting_structure": "a calculated one from the Alexandria database"}, "ground_state": {"method": "r²SCAN", "program": "our DFT code", "energy_above_hull_meV_per_atom": 0, "magnetic_order": "none"}, "notes_on_the_results": {"notes": ["Within 1.5 eV of the Fermi level the density of states, per eV and atom and averaged over about 0.1 eV, is highest (1.26) at the lower end of that range. Within 1.5 eV of the Fermi level it is lowest (0.20) at +0.45 eV."]}, "run_times": {"this_property": ["Our DFT code, r²SCAN single point with density of states, 2 runs (6 atoms, 8×8×8 k-mesh, 15×15×15 k-mesh for the density of states): 36 to 39 s each on 4 vCPUs (AMD EPYC).", "Of these, the runs added for the analysis of the shells (methods run: r²SCAN) used 2.4 vCPU-minutes.", "Of these, the runs added for the analysis of the Fermi level (methods run: r²SCAN) used 2.6 vCPU-minutes.", "A calculation may also rest on runs that weren't added for it."]}}